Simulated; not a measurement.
{"formula": "Pd8Al2Ge", "space_group": "C2/m", "property": "orbital make-up of the electronic states", "method": {"name": "r²SCAN, with Löwdin's projections of the states", "program": "our DFT code", "known_error": "In our tests on 61 crystals, our DFT code and VASP agreed within 0.05 eV on a centre and 1 point on a share nine times in ten, but another choice of orbitals often changes a share by 10 to 60% of itself, and typically moves a centre by 0.1 eV, or by 0.3 for an early metal's d and 0.7 for a metal's p."}, "notes": ["Our DFT code projects the states on free atoms' orbitals, made orthogonal by Löwdin's method, and our own script averages over energy, so counts and shares are approximate.", "A shell's centre is the mean energy of the middle 80% of its filled states, over all its element's atoms, and its marks are the means around their 10% and 90% points. Its count includes its share of the bonds, so a formally empty shell has one too.", "Energies are from the Fermi level, and states are counted down to −12 eV, or −17 for Al 3p, Ge 4s and Ge 4p. A shell may have gaps between its marks, so its centre is a mean and needn't be a level. Weight in a distant band can pull a mark far out, and the centre too.", "Densities of states are of both spins, and are converged to about 5%, except beside narrow peaks and in dips. Those at the Fermi level are averaged over about 0.1 eV, so beside a steep edge they take in its tail.", "The rest of the states lies in shells that aren't named, such as most elements' outer s, or in no orbital, as between the atoms. Most metals' empty p shells aren't projected on, so their neighbours' counts and shares take in part of that weight."], "structure": {"cell": {"a": 14.347, "b": 4.103, "c": 5.868, "beta": 108.67}, "sites": [["Pd", "4i", 0.0968, 0, 0.4549], ["Pd", "4i", 0.1664, 0, 0.9513], ["Pd", "4i", 0.3059, 0, 0.7162], ["Pd", "4i", 0.474, 0, 0.2267], ["Al", "4i", 0.3143, 0, 0.3095], ["Ge", "2a", 0, 0, 0]], "relaxed_in": "r²SCAN", "starting_structure": "a calculated one from the Alexandria database"}, "values": {"filled_shells": {"Pd 4d": {"electrons_per_atom": 9.4, "centre_eV": -2.97, "lower_mark_eV": -5.0, "upper_mark_eV": -1.2}, "Al 3p": {"electrons_per_atom": 1.9, "centre_eV": -3.86, "lower_mark_eV": -5.8, "upper_mark_eV": -0.8}, "Ge 4s": {"electrons_per_atom": 1.4, "centre_eV": -9.38, "lower_mark_eV": -10.4, "upper_mark_eV": -2.7}, "Ge 4p": {"electrons_per_atom": 2.7, "centre_eV": -4.1, "lower_mark_eV": -5.8, "upper_mark_eV": -0.8}}, "states_at_the_fermi_level_per_eV_per_atom": 0.4, "mean_states_per_eV_per_atom_in_ranges_from_the_fermi_level": {"−1.5 to 0 eV": 0.89, "−0.3 to 0 eV": 0.39, "0 to 0.3 eV": 0.36, "0 to 1.5 eV": 0.28}, "shares_at_the_fermi_level_percent": {"Pd 4d": 50, "Al 3p": 17, "Ge 4p": 12, "Ge 4s": 2, "the rest": 19}, "states_at_the_fermi_level_per_eV_per_atom_of_its_element": {"Pd 4d": 0.27, "Al 3p": 0.38, "Ge 4s": 0.073, "Ge 4p": 0.53}}, "ground_state": {"method": "r²SCAN", "program": "our DFT code", "energy_above_hull_meV_per_atom": 33, "magnetic_order": "none"}, "notes_on_the_results": {"notes": ["Within 1.5 eV of the Fermi level the density of states, per eV and atom and averaged over about 0.1 eV, is highest (1.69) at −1.25 eV. Within 1.5 eV of the Fermi level it is lowest (0.20) at +1.40 eV."]}, "run_times": {"this_property": ["Our DFT code, r²SCAN single point with density of states (11 atoms, 567 k-points, 3,468-point k-mesh for the density of states): 70 s on 16 vCPUs (AMD EPYC)."]}}